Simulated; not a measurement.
{"formula": "OsS2", "space_group": "Pa-3", "property": "relaxed structure and ground state", "method": {"name": "LAK", "program": "VASP 6.6.1", "in_general": "The crystal is relaxed with density functional theory in VASP, a plane-wave PAW code, using LAK, a meta-GGA functional, with spin. DFT starts from a learned potential's guess (PET-MAD or PET-OMat) where that lies near the starting structure, and from the starting structure too where the guess goes far. A few collinear magnetic orders are tried wherever a moment survives, and the relaxation keeps the starting symmetry unless such an order lowers it. All this is at 0 K, for perfectly ordered crystals, without zero-point energy, spin–orbit coupling, a Hubbard U or long-range dispersion forces. VASP gives the energies, forces and stresses, and our own optimiser moves the atoms and the cell, with the stress corrected for the finite cutoff."}, "structure": {"cell": {"a": 5.696}, "sites": [["Os", "4a", 0, 0, 0], ["S", "8c", 0.3867, 0.3867, 0.3867]], "relaxed_in": "LAK", "starting_structure": "a measured one from the Crystallography Open Database", "before_relaxation": {"space_group": "Pa-3", "cell": {"a": 5.619}, "sites": [["Os", "4a", 0, 0, 0], ["S", "8c", 0.3862, 0.3862, 0.3862]]}}, "values": {"volume_Å3_per_atom": 15.4, "density_g_per_cm3": 9.14, "formation_energy_eV_per_atom": -0.381, "band_gap_eV": 0.47, "least_direct_gap_eV": 0.71, "magnetic_order": "none"}, "measured": ["Measured at an unlisted temperature: a = 5.619 Å (Stingl et al., Zeitschrift für Kristallographie, 1992; COD 9008419). The relaxed volume is 4.2% larger. In the measured cell, the relaxed fractional coordinates put every atom within 0.01 Å of its measured place."], "notes_on_the_results": {"notes": ["Relaxed OsS₂: space group Pa-3, 12 atoms in the primitive cell, 15.40 Å³ per atom, 9.14 g/cm³", "Neighbours: Os has 6 S at 2.38 Å [OsS₆ octahedron, angles 86 to 94°]. S has 1 S at 2.24 Å and 3 Os at 2.38 Å.", "Formation energy: −0.381 eV per atom, from hcp Os (space group P6_3/mmc) and orthorhombic S₈ (space group Fddd).", "Magnetism: no moments survive from a start with parallel spins.", "Band gap (LAK): 0.47 eV, indirect, from a point near k = (0.45, 0, 0) to Γ. The least direct gap is 0.71 eV, at Γ. Here k is in the reciprocal axes of the conventional cell."]}, "run_times": {"this_calculation": ["VASP, LAK single point, 3 runs (12 atoms): from 2.0 min (108 k-points) to 2.6 min (32 k-points, spin-polarised, light settings) on 4 vCPUs (AMD EPYC), summing to 6.8 min.", "The learned potential PET-OMat, finite-difference Hessian to precondition DFT's relaxation (12 atoms): 14 s on 4 vCPUs (Intel Xeon).", "VASP, LAK relaxation (12 atoms, 54 k-points, 4 steps): 5.4 min on 4 vCPUs (AMD EPYC).", "VASP, LAK single point with band energies (12 atoms, 108 k-points, bands at 79 k-points): 8.8 min on 4 vCPUs (AMD EPYC).", "Together these used 85 vCPU-minutes."]}}